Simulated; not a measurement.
{"formula": "Li6Si2O7", "space_group": "P-42_1m", "property": "electric field gradients and quadrupole couplings", "method": {"name": "r²SCAN", "program": "dft", "known_error": "In our tests on 74 crystals, 83 quadrupole couplings of various elements lay typically 10% from the measured ones, and within 25% four times in five, though small ones can be far off."}, "notes": ["The gradients are for atoms at rest. Vzz is the tensor's principal value of largest size. A coupling is the size of eQVzz/h, for the isotope's tabulated quadrupole moment Q (Stone, IAEA, INDC(NDS)-0833, 2021). A site's number counts its element's sites in the structure's order.", "The remaining notes are on the crystal's structure and ground state.", "The gap in r²SCAN is typically 20 to 30% too narrow, by our tests."], "structure": {"cell": {"a": 7.693, "c": 4.83}, "sites": [["Li", "4e", 0.1109, 0.6109, 0.1854], ["Li", "8f", 0.0827, 0.136, 0.2036], ["Si", "4e", 0.3558, 0.8558, 0.3212], ["O", "2c", 0, 0.5, 0.8157], ["O", "4e", 0.3692, 0.8692, 0.656], ["O", "8f", 0.0985, 0.1635, 0.7897]], "relaxed_in": "r²SCAN", "starting_structure": "a measured one from the Crystallography Open Database"}, "values": {"sites": {"Li1": {"Vzz_1e21_V_per_m2": 0.151, "asymmetry": 0.34, "Vzz_axis": "at 78° to its shortest bond (to O)", "isotope": "7Li", "quadrupole_coupling_size_MHz": 0.146, "highest_NQR_line_MHz": 0.075}, "Li2": {"Vzz_1e21_V_per_m2": -0.136, "asymmetry": 0.45, "Vzz_axis": "at 17° to its shortest bond (to O)", "isotope": "7Li", "quadrupole_coupling_size_MHz": 0.131, "highest_NQR_line_MHz": 0.068}, "Si": {"Vzz_1e21_V_per_m2": 3.54, "asymmetry": 0.17}, "O1": {"Vzz_1e21_V_per_m2": 7.4, "asymmetry": 0.18, "isotope": "17O", "quadrupole_coupling_size_MHz": 4.58, "highest_NQR_line_MHz": 1.37}, "O2": {"Vzz_1e21_V_per_m2": 3.97, "asymmetry": 0.04, "isotope": "17O", "quadrupole_coupling_size_MHz": 2.46, "highest_NQR_line_MHz": 0.738}, "O3": {"Vzz_1e21_V_per_m2": 3.86, "asymmetry": 0.35, "isotope": "17O", "quadrupole_coupling_size_MHz": 2.39, "highest_NQR_line_MHz": 0.7}}}, "ground_state": {"method": "r²SCAN", "program": "dft", "energy_above_hull_meV_per_atom": 16, "magnetic_order": "none"}, "run_times": {"this_property": ["r²SCAN single point with electric field gradients (30 atoms, 128 k-points): 18 s on 4 vCPUs (AMD EPYC)."]}}